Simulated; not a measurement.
{"material": "amorphous SiO₂/largely crystalline HfO₂ with an oxide layer of 75% V and 25% La", "family": "dipole layers between amorphous silica and largely crystalline hafnia", "design": {"dopant": "La", "codopant": "V", "share": 75}, "added_cations_1e14_per_cm2": {"La": 1.81, "V": 5.44}, "method": "Learned potentials made this structure. NEP89 quenched the two films, and PET-MAD relaxed them, and then, with every mass set to 25 u, melted the middle of the stack at 5000 K, held it at 3200 K for 4.5 ps, cooled it to 1400 K in 9 ps and then to 100 K, and relaxed it. r²SCAN at 500 eV (PAW, Γ point, dipole correction) then relaxed it for up to 12 steps, towards 0.12 eV/Å. Atoms tagged 0 stayed where the potentials put them, and those tagged 2 moved as one body. The undoped stacks' and crystalline oxides' values were calculated beforehand in the DFT code, with the same PAW files. A threshold shift is the vacuum step of a blank, which is the same stack with a layer of HfO₂, less this stack's.", "check_against_measurements": "This method missed its check: for six elements, differences between mean shifts were 0.32 V off, where 0.25 was allowed and predicting no change gives 0.44. That supports a large change's direction, and not its size. The other quantities are unchecked. No measured shift was compared for V.", "limits": "There is no silicon channel, gate metal or fixed charge, and the layer was put at the interface by hand. The potentials have no explicit long-range electrostatics. PET-MAD's energies favour large dipoles more than r²SCAN's do, so it probably exaggerates differences between layers. The slab's free faces can set its gap. The melt's height is fixed by an assumed volume for each oxide, which the added thickness mostly repeats.", "note": "This is one small glass. Its step scatters from glass to glass by 0.6 to 1.2 V, depending on the layer, so only the mean of many is a prediction. A state's shares are as the DFT code divides it among the atoms, and another division would give other shares.", "zero_of_the_shifts": "The blank only adds HfO₂ to HfO₂, which should shift nothing, yet its vacuum step lies 0.26 ± 0.05 V from that of the stack with no layer, for an unknown cause. So the zero of these shifts is unsure by about that much, and those from the blank were mostly more negative than the measured ones.", "threshold_shift_of_all_cells_V": {"mean": -0.343, "standard_error": 0.073, "cells": 127, "mean_from_the_stack_with_no_layer": -0.077}, "r2SCAN": {"vacuum_step_hafnia_less_silica_eV": -0.674, "slab_gap_eV": 2.093, "highest_filled_state_shares": {"O": 0.95, "Si": 0.0, "Hf": 0.05, "V": 0.0, "La": 0.0}, "lowest_empty_state_shares": {"O": 0.22, "Si": 0.0, "Hf": 0.01, "V": 0.76, "La": 0.0}, "threshold_shift_V": -0.677, "largest_force_left_eV_per_angstrom": 0.085, "dopants": {"La": {"effective_coordination_number": 5.63, "oxygen_bond_angstrom": 2.434, "share_of_its_oxygens_on_Si": 0.0, "share_of_its_oxygens_on_Hf": 0.55}, "V": {"effective_coordination_number": 3.7, "oxygen_bond_angstrom": 1.706, "share_of_its_oxygens_on_Si": 0.1, "share_of_its_oxygens_on_Hf": 0.35}}, "Si_O_Si_bridges": 47, "oxygens_on_one_Si": 2, "O_O_bonds": 0}, "structure_from_the_learned_potentials": {"cell_angstrom": [10.5, 10.5, 30.0], "elements": "O O O O Si O O Si O Si O Si O O O O O Si Si O O Si Si Si O Si O O O Si O O O Si Si O O O Si O Si O O Si O Si O O Si O O O O O Si O O O O O O Si O Si Si O O O Si O O Si O O Hf O O O O O Hf O Hf Hf O O O Hf Hf O Hf Hf O O Hf Hf O O O O O O O O O Hf O O Hf Hf O O O O O O O Hf O O O Hf Hf Hf O Hf Hf O O O Hf O O O Hf O O O Hf O Hf O Hf O O O V O La O O O O O O O V V V O O O O V O O La V O O", "tags": "11101010110011101010101001111111010100000111000000000001100111001111000111221212221211212222211111112212122121221211212111211122221221122111212211111111111111111111111111", "positions_angstrom": [[2.387, 5.839, 11.489], [7.702, 8.435, 9.677], [9.798, 2.606, 12.098], [5.884, 2.443, 5.643], [0.678, 2.733, 11.243], [0.564, 1.267, 5.558], [7.178, 1.822, 12.128], [8.22, 1.629, 8.443], [8.606, 6.05, 9.647], [3.705, 5.357, 10.64], [4.979, 0.571, 7.409], [3.121, 4.092, 7.826], [6.53, 9.746, 11.84], [0.505, 9.23, 10.005], [10.066, 6.015, 11.812], [8.508, 2.124, 5.404], [9.052, 9.362, 11.776], [9.2, 8.319, 6.021], [1.396, 8.154, 9.153], [8.0, 7.351, 5.414], [5.768, 0.956, 9.977], [5.835, 0.018, 8.662], [7.679, 8.658, 11.272], [1.862, 1.843, 8.921], [3.276, 1.653, 5.774], [4.315, 7.791, 9.219], [8.427, 2.183, 9.934], [3.204, 4.972, 9.158], [0.657, 4.17, 10.474], [0.879, 5.719, 10.867], [7.931, 4.368, 11.548], [0.836, 6.688, 9.57], [7.012, 6.582, 7.692], [8.53, 5.861, 11.267], [3.934, 6.487, 6.313], [2.897, 8.384, 9.709], [9.583, 1.3, 7.64], [5.411, 6.386, 5.619], [4.66, 1.943, 6.593], [0.157, 7.94, 5.371], [6.974, 6.236, 6.09], [0.715, 0.252, 12.315], [3.207, 1.932, 9.856], [8.31, 2.774, 11.436], [1.915, 0.639, 7.829], [9.534, 1.0, 6.037], [1.792, 3.168, 7.958], [2.84, 7.321, 5.454], [8.152, 7.243, 8.652], [7.395, 0.229, 8.255], [2.162, 9.77, 5.568], [4.149, 7.168, 7.755], [7.429, 4.682, 5.772], [3.195, 5.057, 6.538], [1.643, 8.293, 5.951], [4.569, 1.421, 12.121], [4.716, 6.635, 10.344], [9.048, 9.944, 5.769], [7.467, 2.858, 7.685], [7.639, 7.123, 11.886], [4.278, 3.971, 11.298], [5.998, 0.84, 11.561], [4.41, 3.12, 7.682], [1.981, 0.748, 6.184], [3.561, 2.477, 11.36], [0.661, 1.7, 9.982], [5.327, 9.043, 9.072], [2.091, 2.65, 12.062], [7.337, 3.072, 6.077], [9.196, 7.953, 7.623], [1.437, 8.235, 7.548], [0.176, 9.419, 11.578], [4.67, 6.25, 14.866], [0.506, 8.569, 21.003], [2.234, 0.536, 24.201], [0.482, 6.934, 24.625], [7.243, 2.088, 17.072], [2.238, 9.783, 22.617], [8.694, 0.971, 19.701], [5.735, 9.79, 22.613], [9.233, 0.537, 24.199], [5.735, 7.263, 22.814], [9.36, 9.907, 20.576], [5.734, 0.54, 24.197], [5.999, 0.945, 19.455], [2.199, 8.621, 19.032], [5.734, 2.013, 22.807], [10.319, 9.627, 16.995], [7.486, 8.377, 23.097], [7.485, 4.494, 24.57], [5.734, 5.789, 24.202], [0.486, 3.122, 23.099], [3.986, 4.494, 24.573], [9.674, 8.888, 18.842], [7.474, 2.362, 19.086], [0.568, 2.035, 19.195], [4.009, 5.875, 20.221], [3.952, 8.544, 20.913], [5.642, 3.482, 18.984], [2.242, 3.312, 18.969], [0.484, 4.492, 24.57], [9.235, 7.258, 22.804], [9.302, 3.417, 18.943], [7.488, 6.937, 24.624], [7.515, 8.935, 20.878], [7.485, 3.126, 23.096], [2.234, 7.255, 22.811], [0.554, 7.585, 17.098], [3.983, 8.375, 23.101], [9.22, 4.815, 20.374], [7.485, 9.744, 24.572], [0.483, 9.742, 24.567], [3.998, 0.587, 20.827], [2.235, 2.005, 22.809], [0.584, 5.859, 20.715], [9.398, 6.223, 18.89], [3.982, 6.935, 24.629], [5.709, 4.741, 20.511], [9.236, 2.008, 22.809], [7.475, 3.404, 20.944], [3.936, 3.36, 20.98], [4.041, 1.998, 19.325], [3.984, 3.126, 23.099], [2.23, 4.658, 20.424], [3.632, 8.066, 16.811], [2.282, 10.015, 20.507], [2.234, 5.786, 24.202], [5.734, 4.541, 22.615], [3.984, 1.685, 24.625], [3.986, 9.744, 24.574], [3.84, 7.448, 18.869], [7.483, 1.687, 24.622], [9.232, 9.786, 22.614], [5.563, 8.505, 18.912], [5.629, 9.783, 20.498], [9.235, 4.535, 22.613], [0.484, 1.684, 24.628], [4.503, 1.622, 17.275], [0.535, 7.322, 19.305], [2.056, 6.071, 18.51], [9.234, 5.788, 24.196], [2.884, 4.896, 16.315], [0.485, 8.372, 23.096], [2.237, 4.534, 22.618], [9.276, 0.638, 14.45], [7.273, 5.868, 20.141], [0.548, 7.907, 14.197], [0.884, 8.239, 12.488], [7.595, 7.531, 18.236], [1.166, 1.813, 14.686], [0.503, 3.365, 20.94], [8.479, 9.373, 16.588], [9.457, 7.729, 14.382], [2.36, 0.872, 18.989], [5.944, 1.017, 14.983], [0.24, 4.949, 16.675], [1.377, 6.012, 16.675], [4.538, 5.158, 16.204], [4.791, 7.926, 15.554], [0.876, 9.509, 15.059], [0.544, 0.624, 20.685], [4.812, 9.045, 14.363], [6.398, 7.986, 16.105], [5.756, 2.075, 16.257], [5.077, 5.962, 17.608], [1.465, 6.637, 14.854], [7.353, 9.695, 14.661], [0.402, 0.57, 14.094], [5.418, 3.758, 15.707], [0.043, 0.931, 17.6]]}, "structure_after_r2SCAN": {"cell_angstrom": [10.5, 10.5, 30.0], "elements": "O O O O Si O O Si O Si O Si O O O O O Si Si O O Si Si Si O Si O O O Si O O O Si Si O O O Si O Si O O Si O Si O O Si O O O O O Si O O O O O O Si O Si Si O O O Si O O Si O O Hf O O O O O Hf O Hf Hf O O O Hf Hf O Hf Hf O O Hf Hf O O O O O O O O O Hf O O Hf Hf O O O O O O O Hf O O O Hf Hf Hf O Hf Hf O O O Hf O O O Hf O O O Hf O Hf O Hf O O O V O La O O O O O O O V V V O O O O V O O La V O O", "tags": "11101010110011101010101001111111010100000111000000000001100111001111000111221212221211212222211111112212122121221211212111211122221221122111212211111111111111111111111111", "positions_angstrom": [[2.387, 5.83, 11.484], [7.694, 8.431, 9.675], [9.794, 2.591, 12.092], [5.884, 2.443, 5.643], [0.678, 2.714, 11.248], [0.564, 1.267, 5.558], [7.168, 1.83, 12.114], [8.22, 1.629, 8.443], [8.612, 6.052, 9.64], [3.707, 5.349, 10.64], [4.979, 0.571, 7.409], [3.121, 4.092, 7.826], [6.535, 9.739, 11.836], [0.503, 9.194, 10.026], [10.067, 6.017, 11.791], [8.508, 2.124, 5.404], [9.055, 9.318, 11.781], [9.2, 8.319, 6.021], [1.398, 8.138, 9.156], [8.0, 7.351, 5.414], [5.768, 0.943, 9.982], [5.835, 0.018, 8.662], [7.675, 8.646, 11.27], [1.862, 1.843, 8.921], [3.276, 1.653, 5.774], [4.316, 7.786, 9.221], [8.432, 2.182, 9.929], [3.204, 4.964, 9.159], [0.658, 4.152, 10.48], [0.882, 5.703, 10.858], [7.941, 4.363, 11.533], [0.853, 6.661, 9.549], [7.012, 6.582, 7.692], [8.53, 5.856, 11.26], [3.934, 6.487, 6.313], [2.899, 8.377, 9.71], [9.583, 1.3, 7.64], [5.411, 6.386, 5.619], [4.66, 1.943, 6.593], [0.157, 7.94, 5.371], [6.974, 6.236, 6.09], [0.7, 0.229, 12.327], [3.207, 1.932, 9.853], [8.31, 2.769, 11.432], [1.915, 0.639, 7.829], [9.534, 1.0, 6.037], [1.792, 3.168, 7.958], [2.84, 7.321, 5.454], [8.152, 7.243, 8.652], [7.395, 0.229, 8.255], [2.162, 9.77, 5.568], [4.149, 7.168, 7.755], [7.429, 4.682, 5.772], [3.195, 5.057, 6.538], [1.643, 8.293, 5.951], [4.565, 1.406, 12.116], [4.718, 6.624, 10.335], [9.048, 9.944, 5.769], [7.467, 2.858, 7.685], [7.627, 7.109, 11.878], [4.275, 3.961, 11.295], [6.0, 0.83, 11.57], [4.41, 3.12, 7.682], [1.981, 0.748, 6.184], [3.56, 2.468, 11.362], [0.665, 1.689, 9.98], [5.325, 9.039, 9.058], [2.092, 2.629, 12.063], [7.337, 3.072, 6.077], [9.196, 7.953, 7.623], [1.437, 8.235, 7.548], [0.18, 9.38, 11.606], [4.72, 6.066, 14.877], [0.592, 8.396, 21.057], [2.332, 0.356, 24.26], [0.579, 6.755, 24.685], [7.312, 1.929, 17.117], [2.335, 9.603, 22.676], [8.804, 0.802, 19.73], [5.833, 9.61, 22.673], [9.331, 0.358, 24.258], [5.832, 7.083, 22.874], [9.457, 9.748, 20.64], [5.832, 0.36, 24.257], [6.108, 0.772, 19.536], [2.294, 8.447, 19.093], [5.832, 1.833, 22.867], [10.397, 9.506, 17.063], [7.583, 8.197, 23.156], [7.583, 4.315, 24.63], [5.832, 5.61, 24.261], [0.584, 2.943, 23.158], [4.083, 4.314, 24.633], [9.771, 8.739, 18.898], [7.57, 2.192, 19.128], [0.662, 1.868, 19.262], [4.097, 5.692, 20.245], [4.045, 8.365, 20.97], [5.74, 3.313, 19.039], [2.333, 3.147, 19.03], [0.582, 4.313, 24.63], [9.333, 7.078, 22.864], [9.39, 3.265, 19.001], [7.585, 6.757, 24.683], [7.613, 8.765, 20.904], [7.583, 2.947, 23.156], [2.332, 7.076, 22.87], [0.63, 7.48, 17.122], [4.081, 8.195, 23.16], [9.316, 4.639, 20.438], [7.582, 9.565, 24.631], [0.581, 9.562, 24.627], [4.097, 0.404, 20.88], [2.332, 1.826, 22.869], [0.702, 5.693, 20.756], [9.486, 6.066, 18.965], [4.08, 6.756, 24.688], [5.804, 4.56, 20.574], [9.333, 1.829, 22.869], [7.573, 3.234, 20.994], [4.04, 3.183, 21.036], [4.146, 1.814, 19.386], [4.082, 2.946, 23.158], [2.332, 4.479, 20.488], [3.722, 7.921, 16.847], [2.375, 9.84, 20.571], [2.332, 5.606, 24.262], [5.832, 4.361, 22.675], [4.082, 1.506, 24.684], [4.084, 9.564, 24.634], [3.92, 7.274, 18.906], [7.581, 1.507, 24.682], [9.33, 9.606, 22.673], [5.636, 8.333, 18.954], [5.721, 9.597, 20.556], [9.333, 4.356, 22.672], [0.582, 1.504, 24.688], [4.59, 1.427, 17.333], [0.627, 7.158, 19.35], [2.127, 5.915, 18.498], [9.332, 5.609, 24.256], [2.868, 4.733, 16.279], [0.583, 8.192, 23.156], [2.334, 4.355, 22.677], [9.226, 0.55, 14.393], [7.351, 5.705, 20.195], [0.577, 7.849, 14.238], [0.887, 8.207, 12.523], [7.698, 7.396, 18.326], [1.046, 1.832, 14.672], [0.588, 3.197, 20.994], [8.561, 9.264, 16.64], [9.484, 7.639, 14.415], [2.452, 0.7, 19.059], [6.009, 0.846, 15.019], [0.24, 4.871, 16.685], [1.418, 5.894, 16.692], [4.532, 4.958, 16.2], [4.889, 7.711, 15.612], [0.868, 9.469, 15.075], [0.638, 0.454, 20.745], [4.937, 8.822, 14.41], [6.502, 7.76, 16.168], [5.824, 1.901, 16.298], [5.054, 5.754, 17.605], [1.491, 6.568, 14.865], [7.404, 9.497, 14.716], [0.363, 0.529, 14.11], [5.44, 3.562, 15.735], [0.153, 0.812, 17.626]]}, "run_times": ["melt and quench of 2 cells with the learned potential PET-MAD, 64 runs (170 atoms): 3,049 to 9,246 s each on 4 vCPUs (AMD EPYC).", "r²SCAN relaxation, 128 runs (170 atoms): 120 to 1,245 s each on 16 vCPUs (AMD EPYC, Intel Xeon).", "HSE06 single point, 4 runs (170 atoms): 857 to 1,393 s each on 16 vCPUs (AMD EPYC, Intel Xeon)."]}